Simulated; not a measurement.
{"formula": "SrAg2TiS4", "space_group": "I222", "property": "elastic stiffness", "method": {"name": "r²SCAN, from the stresses under strains of about 1% with the atoms relaxed, at 0 K", "program": "dft", "known_error": "In our tests of r²SCAN on semiconductors and insulators without moments, the bulk modulus was typically 6% from the measured one (167 crystals), and the shear modulus 4%, mostly too high (57)."}, "notes": ["The constants are the independent ones, in Voigt's notation, with x along a and y in the plane of a and b.", "The first three moduli are a polycrystal's, as Hill's means of Reuss's and Voigt's bounds, and they give the sound speeds and the Debye temperature. The hydrostatic bulk modulus is a single crystal's, in the limit of zero pressure. The minimum conductivity is Cahill's estimate of what vibrations alone would carry in the same solid fully disordered, at high temperature, and isn't the crystal's.", "An elastically stable crystal can still have unstable vibrations.", "The remaining notes are on the crystal's structure and ground state.", "r²SCAN puts Cu's and Ag's filled d levels too high, so such a compound's gap is typically 0.6 to 1.1 eV too narrow, and can close."], "values": {"bulk_modulus_GPa": 46.3, "shear_modulus_GPa": 13.6, "young_modulus_GPa": 37.2, "poisson_ratio": 0.37, "elastically_stable": true, "elastic_constants_GPa": {"C11": 85.2, "C12": 40.5, "C13": 37.7, "C22": 56.5, "C23": 33.5, "C33": 61.6, "C44": 13.3, "C55": 10.1, "C66": 15.8}, "density_g_per_cm3": 4.35, "hydrostatic_bulk_modulus_GPa": 45.2, "bulk_modulus_bounds_GPa": [45.2, 47.4], "shear_modulus_bounds_GPa": [13.3, 13.9], "universal_anisotropy_index": 0.29, "bulk_over_shear_modulus": 3.4, "young_moduli_along_x_y_z_GPa": [51.7, 31.8, 38.4], "linear_compressibilities_along_x_y_z_per_TPa": [2.9, 10.4, 8.8], "longitudinal_sound_speed_km_per_s": 3.85, "transverse_sound_speed_km_per_s": 1.77, "mean_sound_speed_km_per_s": 1.99, "debye_temperature_K": 209, "minimum_lattice_thermal_conductivity_W_per_m_K": 0.51}, "structure": {"cell": {"a": 6.631, "b": 7.078, "c": 7.799}, "sites": [["Ag", "4i", 0, 0, 0.3118], ["Sr", "2b", 0.5, 0, 0], ["Ti", "2d", 0, 0.5, 0], ["S", "8k", 0.1899, 0.3065, 0.1687]], "relaxed_in": "r²SCAN", "starting_structure": "a calculated one from the Alexandria database"}, "ground_state": {"method": "r²SCAN", "program": "dft", "energy_above_hull_meV_per_atom": 17, "magnetic_order": "none"}, "run_times": {"this_property": ["r²SCAN relaxation in a fixed cell for the elastic constants, 6 runs (8 atoms, 11×11×11 k-mesh): from 2.0 min to 2.6 min (both of those: 5 steps) on 16 vCPUs (AMD EPYC), summing to 14 min."]}}